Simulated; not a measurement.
{"formula": "MgTe", "space_group": "F-43m", "property": "barrier to an ion's migration", "of": {"ion": "Mg", "charge": 2, "mechanism": "interstitial", "path": "the easiest"}, "method": {"name": "r²SCAN+rVV10 in a supercell, on paths from nudged elastic bands in the learned potential PET-MAD", "program": "The DFT code, with UPET 0.3.1 and ASE 3.30 for the paths", "known_error": "For insulators' own interstitials we have compared only four barriers with measurements, and plain r²SCAN was 0.2 to 0.4 eV too low for F in three fluorites, and 0.06 for Ag in AgBr."}, "notes": ["The barrier is the least energy, above the lowest form of one isolated interstitial, at which the hops that were found join into an endless path. The energy to make the interstitial, its binding to other defects, and zero-point motion are left out.", "The supercell has 54 atoms and repeats every 13.7 Å, with the crystal's lattice held. The interstitial is made by adding Mg²⁺, against a uniform background charge, so no polaron goes with it.", "The potential's own figures, the hops' lengths and the size corrections come from structures that the learned potential PET-MAD relaxed and DFT didn't. The potential was trained on r²SCAN, and has no notion of charge.", "Each energy has its own size correction, for the strain between the defect and its periodic copies, which the potential finds in a cell of 324 atoms.", "The limiting hop is that of DFT's path, and needn't be the one that sets the potential's own barrier.", "The search follows a limited number of forms and hops, and can miss a lower path.", "Fixed settings of the search for hops, unless a run says otherwise: BFGS relaxes the defect's forms to 0.015 eV/Å or for 150 steps, whichever comes first. Each hop is first relaxed halfway along, in up to 5 of the roomiest ways past the atoms in between. Only hops that may bear on a barrier, and a few more, get a band, by one of those ways. Another way gets one only if its middle lies below that band's top, so a lower way can be missed. A band starts with 5 to 9 images between its ends, and has springs of 1 eV/Å² and the improved tangent. FIRE moves it to 0.3 eV/Å or for 25 steps, and then, with its top image climbing and looser limits for the others, to 0.04 eV/Å or for 80 steps. A band that passes a resting place is split there. A top image that hasn't settled is then moved on its own, by BFGS. A hop is given up if its ends relax to other places, if over 0.12 eV/Å is left on its top image, or if an atom jumps over 2.2 Å between images. In a larger cell BFGS relaxes each form and saddle to 0.01 eV/Å or for 110 steps, with a saddle kept from moving along its band. Any band still running 120 minutes into the search is stopped, and so is any relaxation at 180 minutes.", "Fixed settings of DFT's correction of a hop: it takes up to 10 quasi-Newton steps, which start from the potential's force constants and move no atom over 0.2 Å. They end once the next is predicted to change the energy by under 0.02 eV, or 0.06 after the last that is allowed, and that change is added. A saddle whose first forces reach 0.15 eV/Å (rms) is also tested by a step off it, if any step is left.", "The values leave out spin–orbit coupling.", "The remaining notes are on the crystal's structure and ground state.", "The gap in r²SCAN+rVV10 is typically 20 to 30% too narrow, by our tests.", "With spin–orbit coupling a gap in r²SCAN+rVV10 is usually too narrow, so it needn't be nearer the real one than the gap without."], "structure": {"cell": {"a": 6.441}, "sites": [["Mg", "4a", 0, 0, 0], ["Te", "4c", 0.25, 0.25, 0.25]], "relaxed_in": "r²SCAN+rVV10", "starting_structure": "a calculated one from the Open Quantum Materials Database"}, "values": {"barrier_eV": 0.81, "path_crosses_the_crystal": "in all three directions", "hops_calculated_in_DFT": [{"between": "form A and form B", "length_Å": 2.78, "direction": "along ⟨111⟩", "saddle_above_the_lowest_form_eV": 0.81}, {"between": "form B and form B", "atoms_move_by_Å": [2.79, 2.79], "saddle_above_the_lowest_form_eV": 0.87}], "neighbours_of_the_moving_ion": {"at_the_limiting_saddle": "3 Te at 2.70 Å and 3 Mg at 3.03 Å", "nearest_other_atom_there": "Mg at 4.03 Å", "nearest_Te_there_had_they_not_moved": "2.69 Å"}, "size_correction_in_the_barrier_eV": 0.0, "by_the_learned_potential_alone": {"barrier_eV": 0.83, "energies_along_the_limiting_hop_without_size_correction_eV": [0.0, 0.17, 0.6, 0.84, 0.72, 0.49, 0.36], "limiting_hop_bows_by_Å": 0.0}}, "ground_state": {"method": "r²SCAN+rVV10", "program": "dft", "energy_above_hull_meV_per_atom": 0, "magnetic_order": "none"}, "notes_on_the_results": {"notes": ["As the potential relaxes it, without DFT, the interstitial can rest in several forms. Form A is at (0.00, 0.00, 0.50), with 4 Te at 2.77 Å and 6 Mg at 3.39 Å. Form B, which is 0.33 eV higher, is at (0.25, 0.25, 0.75), with 6 Te at 3.11 Å and 4 Mg at 3.07 Å.", "For the interstitial, DFT's energy is that of a structure which the potential relaxed and DFT didn't, since DFT's forces on it were already small.", "On the potential's interstitial and saddle, r²SCAN+rVV10 found forces of 0.05 eV/Å (rms). Relaxing the saddle in r²SCAN+rVV10 moved atoms by up to 0.08 Å. That took 1 step for the saddle.", "In the supercell the potential has 0.86 eV for the saddle that limits its own easiest path, and on the same structures, with no atom moved, a second potential, PET-OMat, has 0.48 eV."]}, "run_times": {"this_property": ["The learned potential PET-MAD, relaxations and nudged elastic bands for an interstitial's hops, then single points of the smaller cell in PET-OMat (55 atoms, at least 2 paths, minima and saddles relaxed again with 325 atoms): 1.9 min on 16 vCPUs (AMD EPYC).", "The learned potential PET-MAD, finite-difference Hessian to precondition DFT's steps, 3 runs (55 atoms): 44 to 48 s each on 4 vCPUs (AMD EPYC), summing to 2.3 min.", "r²SCAN+rVV10 single point, 5 runs (55 atoms, 1 k-point, charged cell): 31 to 38 s each on 4 vCPUs (AMD EPYC), summing to 2.9 min.", "Together these used 52 vCPU-minutes."]}}